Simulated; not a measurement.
{"formula": "LiSn(PO4)(OH)", "space_group": "P-1", "property": "band gap", "method": {"name": "HSE06, without phonons or spin–orbit coupling, but for the values that name the coupling", "program": "dft", "known_error": "In our tests on 31 oxides and halides of Zn, Cd, Ga, In, Ge, Sn or Sb, HSE06's gap was nearly always narrower than the measured one, by 0.55 eV on average."}, "notes": ["HSE06's band edges were sought on its k-mesh, at points where the ground state's bands lie at or near their edges, and where its own levels pointed to a narrower gap. So a place that symmetry doesn't fix is usually taken from those bands, and is only rough.", "The change that spin–orbit coupling makes to the gap is from HSE06 made self-consistent with it.", "Coordinates of k are in the reciprocal axes of the conventional cell."], "values": {"band_gap_eV": 3.93, "gap_type": "indirect", "valence_top_at": "zone-boundary point k = (0, 0.5, −0.5)", "conduction_bottom_at": "zone-boundary point k = (0, 0, 0.5)", "least_direct_gap_eV": 4.17, "least_direct_gap_at": "near k = (0.24, 0.34, −0.17)", "band_gap_with_spin_orbit_eV": 3.92, "least_direct_gap_with_spin_orbit_eV": 4.16}, "structure": {"cell": {"a": 5.076, "b": 5.792, "c": 8.192, "alpha": 109.54, "beta": 104, "gamma": 96.96}, "sites": [["Li", "2i", 0.0958, 0.4472, 0.8437], ["Sn", "1a", 0, 0, 0], ["Sn", "1h", 0.5, 0.5, 0.5], ["H", "2i", 0.0791, 0.7514, 0.711], ["P", "2i", 0.445, 0.1442, 0.7906], ["O", "2i", 0.0614, 0.299, 0.234], ["O", "2i", 0.2284, 0.7835, 0.1229], ["O", "2i", 0.3243, 0.1909, 0.9555], ["O", "2i", 0.3501, 0.8708, 0.6623], ["O", "2i", 0.3499, 0.3279, 0.7057]], "relaxed_in": "r²SCAN", "starting_structure": "a calculated one from the Materials Project"}, "ground_state": {"method": "r²SCAN", "program": "dft", "energy_above_hull_meV_per_atom": 72, "band_gap_eV": 3.11, "band_gap_with_spin_orbit_eV": 3.1, "magnetic_order": "none"}, "run_times": {"this_property": ["HSE06 single point with band energies, 2 runs (18 atoms): 19 s (20 k-points, bands at 2 k-points) and 20 s (30 k-points, bands at 8 k-points) on 16 vCPUs (Intel Xeon).", "HSE06+SOC single point with band energies (18 atoms, 20 k-points, bands at 2 k-points): 1.8 min on 16 vCPUs (Intel Xeon).", "Together these used 40 vCPU-minutes."]}}